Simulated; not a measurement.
{"formula": "Eu6ReO12", "space_group": "R-3", "property": "orbital make-up of the electronic states", "method": {"name": "r²SCAN, with Löwdin's projections of the states", "program": "our DFT code", "known_error": "In our tests on 61 crystals, our DFT code and VASP agreed within 0.05 eV on a centre and 1 point on a share nine times in ten, but another choice of orbitals often changes a share by 10 to 60% of itself, and typically moves a centre by 0.1 eV, or by 0.3 for an early metal's d and 0.7 for a metal's p."}, "notes": ["Our DFT code projects the states on free atoms' orbitals, made orthogonal by Löwdin's method, and our own script averages over energy, so counts and shares are approximate.", "A shell's centre is the mean energy of the middle 80% of its filled states, over all its element's atoms, and its marks are the means around their 10% and 90% points. Its count includes its share of the bonds, so a formally empty shell has one too.", "What a shell has below the lowest energy that is counted, as in the 2s bands of N, O and F, is left out, so its count can be short.", "Energies are from the Fermi level, and states are counted down to −12 eV. A shell may have gaps between its marks, so its centre is a mean and needn't be a level. Weight in a distant band can pull a mark far out, and the centre too.", "Densities of states are of both spins, and are converged to about 5%, except beside narrow peaks and in dips. Those at the Fermi level are averaged over about 0.1 eV, so beside a steep edge they take in its tail.", "The rest of the states lies in shells that aren't named, such as most elements' outer s, or in no orbital, as between the atoms. Most metals' empty p shells aren't projected on, so their neighbours' counts and shares take in part of that weight.", "The d shell of Eu is wide enough to take in part of the neighbours' states, so its weight in the filled states and at the Fermi level can be too high.", "These states are calculated without spin–orbit coupling, which would split Eu 4f and Re 5d.", "The remaining notes are on the crystal's structure and ground state.", "r²SCAN can make the volume of a compound of divalent Eu 5% too small. It also binds trivalent Eu too weakly, by about 0.6 eV for each Eu atom beyond its usual error, in our test against measurement.", "r²SCAN can choose the wrong magnetic order in a metal."], "caution": "The crystal's structure or ground state is in some doubt; see the notes after the results.", "values": {"filled_shells": {"Eu 5d": {"electrons_per_atom": 1.1, "centre_eV": -3.72, "lower_mark_eV": -5.5, "upper_mark_eV": -2.4}, "Eu 4f": {"electrons_per_atom": 6.3, "centre_eV": -1.1, "lower_mark_eV": -2.1, "upper_mark_eV": -0.6}, "Re 5d": {"electrons_per_atom": 3.8, "centre_eV": -6.71, "lower_mark_eV": -7.1, "upper_mark_eV": -5.6}, "O 2p": {"electrons_per_atom": 4.8, "centre_eV": -3.47, "lower_mark_eV": -5.9, "upper_mark_eV": -2.2}}, "states_at_the_fermi_level_per_eV_per_atom": 0.63, "mean_states_per_eV_per_atom_in_ranges_from_the_fermi_level": {"−1.5 to 0 eV": 1.05, "−0.3 to 0 eV": 0.18, "0 to 0.3 eV": 0.63, "0 to 1.5 eV": 0.39}, "shares_at_the_fermi_level_percent": {"Eu 4f": 89, "O 2p": 7, "Eu 5d": 2, "Re 5d": 1, "the rest": 2}, "states_at_the_fermi_level_per_eV_per_atom_of_its_element": {"Eu 5d": 0.038, "Eu 4f": 1.78, "Re 5d": 0.061, "O 2p": 0.066}}, "structure": {"cell": {"a": 9.966, "c": 9.631}, "sites": [["Eu", "18f", 0.0434, 0.2538, 0.6461], ["Re", "3a", 0, 0, 0], ["O", "18f", 0.0329, 0.226, 0.4016], ["O", "18f", 0.0403, 0.1746, 0.8915]], "relaxed_in": "r²SCAN", "starting_structure": "a guess, made by putting other elements into another crystal's structure, and relaxing or resizing it with learned potentials"}, "ground_state": {"method": "r²SCAN", "program": "our DFT code", "energy_above_hull_meV_per_atom": 0, "magnetic_order": "ferromagnetic"}, "notes_on_the_results": {"notes": ["Within 1.5 eV of the Fermi level the density of states, per eV and atom and averaged over about 0.1 eV, is highest (3.57) at −0.90 eV. It stays above half of that from −1.03 to −0.73 eV. Within 1.5 eV of the Fermi level it is lowest (0.000) at the upper end of that range.", "The remaining notes are on the crystal's structure and ground state.", "Its Eu has a moment of about 6 μB, which marks it as trivalent, or nearly so. The real trivalent ion has no moment in its ground state, since its orbital moment, which is left out here, cancels its spin. r²SCAN also puts its one empty majority-spin 4f level at or just above the Fermi level, which closes any real gap or makes it far too narrow.", "r²SCAN puts europium's filled 4f states too high, which often closes a gap, and then makes its magnetic order unreliable. In that functional the crystal's electrons nearly fill whole bands, so the real one may well be a semiconductor."]}, "run_times": {"this_property": ["Our DFT code, r²SCAN single point with density of states (19 atoms, 6×6×6 k-mesh, 10×10×10 k-mesh for the density of states, spin-polarised): 2.0 min on 16 vCPUs (Intel Xeon)."]}}